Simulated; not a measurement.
{"formula": "Rh2SnP", "space_group": "P2_1/c", "property": "Bader charges", "method": {"name": "r²SCAN, with Bader's analysis of the density", "program": "our DFT code", "known_error": "In our tests on over 100 crystals, our DFT code's and VASP's mean charges of an element differed by 0.01 e in the median, and by about 0.3 e at most, in perchlorates, where our DFT code's match a calculation with all the electrons."}, "notes": ["Sites are numbered by element in the order of the structure's list, and are given only where an element's atoms differ by 0.05 e or more.", "A Bader charge is not an oxidation state: in a salt it's usually smaller, and in an alloy it also counts how the atoms share the space.", "Our own script averages the atoms' charges, and gives any maximum of the density on a bond between two like atoms of a non-metal or metalloid to those atoms.", "Electrons between the atoms, as in an electride, count as an atom's unless the density has a maximum there.", "The values leave out spin–orbit coupling."], "structure": {"cell": {"a": 7.26, "b": 6.277, "c": 5.578, "beta": 90.38}, "sites": [["Rh", "4e", 0.0907, 0.2043, 0.4987], ["Rh", "4e", 0.3182, 0.7128, 0.0075], ["Sn", "4e", 0.3857, 0.1036, 0.211], ["P", "4e", 0.1183, 0.5603, 0.3048]], "relaxed_in": "r²SCAN", "starting_structure": "a calculated one from the Alexandria database"}, "values": {"mean_charges_e": {"Rh": -0.32, "Sn": 0.68, "P": -0.05}, "charges_of_unlike_sites_e": {"Rh1": -0.19, "Rh2": -0.45}, "mean_basin_volumes_Å3": {"Rh": 16.1, "Sn": 17.7, "P": 13.7}}, "ground_state": {"method": "r²SCAN", "program": "our DFT code", "energy_above_hull_meV_per_atom": 0, "magnetic_order": "none"}, "run_times": {"this_property": ["Our DFT code, r²SCAN single point with Bader charges (16 atoms, 360 k-points): 31 s on 16 vCPUs (Intel Xeon)."]}}